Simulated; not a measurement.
{"formula": "C14H10MnN6O4", "space_group": "Cc", "property": "orbital make-up of the electronic states", "method": {"name": "r²SCAN+rVV10, with Löwdin's projections of the states", "program": "our DFT code", "known_error": "In our tests on 61 crystals, our DFT code and VASP agreed within 0.05 eV on a centre and 1 point on a share nine times in ten, but another choice of orbitals often changes a share by 10 to 60% of itself, and typically moves a centre by 0.1 eV, or by 0.3 for an early metal's d and 0.7 for a metal's p."}, "notes": ["Our DFT code projects the states on free atoms' orbitals, made orthogonal by Löwdin's method, and our own script averages over energy, so counts and shares are approximate.", "A shell's centre is the mean energy of the middle 80% of its filled states, over all its element's atoms, and its marks are the means around their 10% and 90% points. Its count includes its share of the bonds, so a formally empty shell has one too.", "Energies are from the valence-band top, and states are counted down to −12 eV. A shell may have gaps between its marks, so its centre is a mean and needn't be a level. Weight in a distant band can pull a mark far out, and the centre too.", "The shares of the highest filled and the lowest empty state are means over any states that are degenerate with them. Those within 0.3 eV can differ, since a flatter band nearby can outweigh that state.", "The rest of the states lies in shells that aren't named, such as most elements' outer s, or in no orbital, as between the atoms. Most metals' empty p shells aren't projected on, so their neighbours' counts and shares take in part of that weight.", "The remaining notes are on the crystal's structure and ground state.", "Without a U, the gap in r²SCAN+rVV10 of a compound with moments on an open d shell can be several times too narrow.", "r²SCAN+rVV10 can choose the wrong magnetic order, or give one to a crystal that really has none."], "caution": "Some of these results are doubtful; see the notes after them.", "structure": {"cell": {"a": 14.451, "b": 12.419, "c": 9.311, "beta": 108.78}, "sites": [["Mn", "4a", -0.0004, 0.1297, -0.0024], ["C", "4a", 0, 0.4025, 0.8093], ["C", "4a", 0.0109, 0.503, 0.7539], ["C", "4a", 0.0519, 0.0188, 0.2933], ["C", "4a", 0.0824, 0.3593, 0.918], ["C", "4a", 0.1002, 0.4401, 0.3053], ["C", "4a", 0.1713, 0.4159, 0.9682], ["C", "4a", 0.1821, 0.4819, 0.4127], ["C", "4a", 0.2342, 0.1223, 0.7016], ["C", "4a", 0.2759, 0.1731, 0.6034], ["C", "4a", 0.2812, 0.1377, 0.8548], ["C", "4a", 0.3616, 0.2351, 0.657], ["C", "4a", 0.3663, 0.2013, 0.9092], ["C", "4a", 0.4082, 0.2505, 0.8124], ["C", "4a", 0.4587, 0.4609, 0.1918], ["O", "4a", 0.0837, 0.0955, 0.2334], ["O", "4a", 0.0889, 0.0133, 0.9263], ["O", "4a", 0.4243, 0.3883, 0.2553], ["O", "4a", 0.4243, 0.49, 0.0571], ["N", "4a", 0.0964, 0.2633, 0.9948], ["N", "4a", 0.1862, 0.2587, 0.0868], ["N", "4a", 0.2317, 0.349, 0.0726], ["N", "4a", 0.2532, 0.1765, 0.4496], ["N", "4a", 0.3184, 0.2342, 0.4097], ["N", "4a", 0.3842, 0.2697, 0.5324], ["H", "4a", 0.1043, 0.3608, 0.259], ["H", "4a", 0.17, 0.0724, 0.6583], ["H", "4a", 0.1938, 0.1446, 0.3658], ["H", "4a", 0.251, 0.4393, 0.4507], ["H", "4a", 0.2513, 0.1005, 0.9357], ["H", "4a", 0.3038, 0.3597, 0.1394], ["H", "4a", 0.4001, 0.2113, 0.0304], ["H", "4a", 0.4313, 0.1409, 0.2727], ["H", "4a", 0.4493, 0.0399, 0.6689], ["H", "4a", 0.4745, 0.2975, 0.8548]], "relaxed_in": "r²SCAN+rVV10", "starting_structure": "a measured one from the Crystallography Open Database"}, "values": {"filled_shells": {"Mn 3d": {"electrons_per_atom": 5.2, "centre_eV": -1.79, "lower_mark_eV": -4.7, "upper_mark_eV": -0.1}, "C 2p": {"electrons_per_atom": 2.4, "centre_eV": -5.81, "lower_mark_eV": -9.5, "upper_mark_eV": -2.1}, "O 2p": {"electrons_per_atom": 4.7, "centre_eV": -5.17, "lower_mark_eV": -8.8, "upper_mark_eV": -2.6}, "N 2p": {"electrons_per_atom": 3.0, "centre_eV": -5.88, "lower_mark_eV": -10.4, "upper_mark_eV": -2.6}, "H 1s": {"electrons_per_atom": 0.6, "centre_eV": -6.97, "lower_mark_eV": -10.2, "upper_mark_eV": -4.5}}, "shares_within_0.3_eV_of_the_valence_band_top_percent": {"Mn 3d": 66, "O 2p": 19, "N 2p": 7, "C 2p": 1, "the rest": 7}, "shares_within_0.3_eV_of_the_conduction_band_bottom_percent": {"C 2p": 44, "N 2p": 31, "O 2p": 19, "Mn 3d": 2, "the rest": 4}, "shares_of_the_highest_filled_state_percent": {"Mn 3d": 64, "O 2p": 15, "N 2p": 11, "C 2p": 2, "the rest": 8}, "shares_of_the_lowest_empty_state_percent": {"C 2p": 42, "N 2p": 31, "O 2p": 18, "Mn 3d": 5, "the rest": 4}}, "ground_state": {"method": "r²SCAN+rVV10", "program": "our DFT code", "energy_above_hull_meV_per_atom": 244, "magnetic_order": "antiferromagnetic"}, "notes_on_the_results": {"notes": ["What a shell has below the lowest energy that is counted, as in the 2s bands of N, O and F, is left out, so its count can be short. That limit may run through a band here, so the marks and centres of N 2p and H 1s may depend on it."]}, "run_times": {"this_property": ["Our DFT code, r²SCAN+rVV10 single point with density of states (70 atoms, 3×3×3 k-mesh, 252-point k-mesh for the density of states, spin-polarised): 19 min on 16 vCPUs (AMD EPYC)."]}}